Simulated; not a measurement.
{"formula": "BaV8O21", "space_group": "P-1", "property": "point defect", "of": {"defect": "interstitial O"}, "method": {"name": "r²SCAN supercell at one k-point, searched from several starting structures in PBEsol, corrected for its size, and set against HSE06's band edges", "program": "VASP 6.6.1, with our DFT code for the band edges and the permittivity, and pydefect 0.10.1 for the correction"}, "notes": ["Charges from +4 to −2 were calculated, in a supercell of 120 atoms whose images lie 9.2 Å apart. There, at one mean-value k-point, away from Γ, VASP relaxed 29 defect structures with PBEsol, and then, with r²SCAN, the best at each charge that the defect held. A relaxation stops, often at its first step in the second functional, once it is predicted to gain under 4 meV more in the first or 8 meV in the second, and that gain is counted. One that runs out of steps may have up to 50 meV left. The size correction (after Kumagai and Oba) uses a static permittivity of 13 to 31 by axis.", "But for a few atoms, the crystal's cell is nearly 2 copies of a smaller one. The smaller cell's bands and phonon branches are folded into this one's zone, so a gap may be direct, or a state or mode lie at Γ, only by that folding.", "Each charge's spin was chosen at a k-point that splits degenerate levels, and in PBEsol unless another came close there, so a higher one may be the true one. Only its likeliest places were calculated, so a lower one may have been missed. Only the nearest neighbours are listed, so longer bonds may be left out.", "The remaining notes are on the crystal's structure and ground state.", "The gap in r²SCAN is typically 20 to 30% too narrow, by our tests."], "caution": "Some of these results are doubtful; see the notes after them.", "structure": {"cell": {"a": 7.108, "b": 7.745, "c": 14.863, "alpha": 89.04, "beta": 89.86, "gamma": 76.87}, "sites": [["Ba", "2i", 0.2364, 0.053, 0.689], ["V", "2i", 0.0445, 0.8197, 0.9249], ["V", "2i", 0.083, 0.6637, 0.5214], ["V", "2i", 0.0712, 0.6195, 0.7293], ["V", "2i", 0.1568, 0.3772, 0.9275], ["V", "2i", 0.3426, 0.625, 0.0725], ["V", "2i", 0.4306, 0.3813, 0.269], ["V", "2i", 0.4117, 0.3397, 0.4762], ["V", "2i", 0.4553, 0.1803, 0.0753], ["O", "1a", 0, 0, 0], ["O", "1d", 0.5, 0, 0], ["O", "2i", 0.0249, 0.9098, 0.8264], ["O", "2i", 0.0319, 0.8154, 0.4455], ["O", "2i", 0.0639, 0.7698, 0.6242], ["O", "2i", 0.0959, 0.6111, 0.0335], ["O", "2i", 0.1071, 0.5716, 0.8587], ["O", "2i", 0.1423, 0.4236, 0.4667], ["O", "2i", 0.1325, 0.4251, 0.6878], ["O", "2i", 0.1727, 0.3335, 0.2611], ["O", "2i", 0.1913, 0.2344, 0.0492], ["O", "2i", 0.1931, 0.2236, 0.8555], ["O", "2i", 0.303, 0.7777, 0.1427], ["O", "2i", 0.3086, 0.765, 0.9514], ["O", "2i", 0.321, 0.6861, 0.7428], ["O", "2i", 0.3526, 0.5862, 0.523], ["O", "2i", 0.3907, 0.5706, 0.3123], ["O", "2i", 0.3927, 0.4274, 0.1408], ["O", "2i", 0.4026, 0.3872, 0.9652], ["O", "2i", 0.4324, 0.191, 0.5536], ["O", "2i", 0.4489, 0.2289, 0.3752], ["O", "2i", 0.4837, 0.0892, 0.1734]], "relaxed_in": "r²SCAN", "starting_structure": "a calculated one from the Materials Project"}, "values": {"stable_charges": null, "transition_levels": null, "formation_energy_with_fermi_level_at_valence_band_top_eV": null, "formation_energy_with_fermi_level_in_mid_gap_eV": null}, "ground_state": {"method": "r²SCAN", "program": "our DFT code", "energy_above_hull_meV_per_atom": 9, "magnetic_order": "none"}, "notes_on_the_results": {"notes": ["The band edges are HSE06's, by our DFT code, 2.4 eV apart. Aligned by the mean electrostatic potential, HSE06's valence-band top lies 0.59 eV below r²SCAN's, and its conduction-band bottom 0.46 eV above r²SCAN's, whose gap is 1.37 eV with the supercell's settings. Unless it is said below, a deep level stays put while those edges move, so its depth changes by that edge's shift.", "The defect's levels aren't settled, since at a charge of −2 a run didn't finish or didn't settle.", "The study goes on without counting those runs of the defect, so none of the numbers below is settled. As the Fermi level rises through the gap, the defect's charge goes from +4 to +3, then 0, then −2. (+4/+3) lies 0.76 eV above the valence-band top and 1.65 eV below the conduction-band bottom. (+3/0) lies 1.20 eV above the valence-band top and 1.22 eV below the conduction-band bottom. It takes more than one electron at once (negative U), and there the charge +2 lies 0.28 eV higher and +1 lies 0.08 eV higher. (0/−2) lies 2.30 eV above the valence-band top and 0.12 eV below the conduction-band bottom. It takes more than one electron at once (negative U), and there the charge −1 lies 0.97 eV higher.", "At a charge of −2, it has 1 V at 1.63 Å, and one V atom has moved 1.1 Å towards it. At a charge of 0, it has 1 O at 1.45 Å, and one O atom has moved 0.9 Å away from it. At a charge of +3, with one unpaired electron and 90% of the atoms' spin on two O, it has 2 O at 1.28 to 1.45 Å, and one O atom has moved 1.2 Å towards it. At a charge of +4, it has 2 O at 1.28 Å, and 2 V atoms have moved 0.7 to 0.9 Å away from it.", "Formation energy, not settled: 2.08 eV with the Fermi level in mid-gap (−2.28 eV at the valence-band top and 1.85 eV at the conduction-band bottom), under the conditions of growth that favour the defect most, with a chemical potential, counted from the element at 0 K, of −1.10 eV for O, in equilibrium with O₂ gas at 1000 K and 1 bar. Under the conditions that favour it least, it costs 0.08 eV more. Where the energy is below zero, the defect would form until it had moved the Fermi level. These energies put the crystal 9 meV per atom above its competing phases of other formulas, which is within the functional's error, so it is taken as level with them, which narrows the chemical potentials' range or fixes them.", "At a charge of +1 the defect can capture an electron from the conduction-band bottom, which frees 1.30 eV. Its luminescence isn't settled, since its levels aren't, so these numbers are only for information. The atoms then move, by 2.6 amu^½ Å in mass-weighted distance, and give 0.88 eV to phonons, so the emission peaks at 0.42 eV. Of that relaxation, 0.21 eV is the correction for the cell's size, mostly for the ions' polarisation beyond it. The motion and its forces are only those within the cell. By the forces that set off that motion, the phonons' mean energy is 62 meV, and so the Huang–Rhys factor is 14. That makes the band 0.55 eV wide at half its height in the cold, and 0.60 eV at 300 K. The two states' parabolas cross 0.05 eV up, which is the classical barrier to capture without light. Any error in HSE06's gap passes into these energies. This capture is at the level (+1/0), 1.12 eV above the valence-band top and 1.30 eV below the conduction-band bottom. That isn't among the levels above, since the state at a charge of +1 misses being stable by 0.08 eV where it comes nearest. In that state, with one unpaired electron and 83% of the atoms' spin on two O, it has 1 O at 1.34 Å.", "At a charge of −2 at least one starting structure didn't settle, or rearranged the whole cell, and is left out. That near the conduction-band bottom, and at so high a charge, (0/−2) may not lie in the gap at all, given the error of the correction for the cell's size. Not every starting structure settled in the search for a distortion that traps a hole at a charge of −2, so a lower state at a charge of −1 may have been missed. (0/−2) lies inside r²SCAN's own conduction band, and is in the gap only if it really stays put while that edge moves to HSE06's.", "These further numbers aren't settled. At a charge of −1 the search for a trapped hole found one that is bound by 1.28 eV, but its level reached the gap's other edge, where this method can't follow it. The distortion that traps the hole costs 0.76 eV, so that its light would peak at 0.37 eV."], "on_the_method": {"known_error": "This sort of defect wasn't checked systematically, but donors' levels deeper than 0.1 eV were 0.4 eV from measured ones on average, and anion vacancies' 0.6 eV; formation energies were 0.5 eV off for Schottky and Frenkel pairs, nearly all in halides, and a like calculation of neutral oxygen vacancies was 0.8 eV off."}}, "run_times": {"this_property": ["Our DFT code, r²SCAN single point (60 atoms, 18 k-points): 47 s on 4 vCPUs (Intel Xeon 6975P-C).", "Our DFT code, HSE06 single point (60 atoms, 12 k-points): 5.7 min on 32 vCPUs (Intel Xeon).", "Our DFT code, r²SCAN single point with band energies (60 atoms, 24 k-points, bands at 4 k-points): 18 s on 16 vCPUs (AMD EPYC).", "Our DFT code, r²SCAN DFPT Γ-point phonons, permittivity and Born charges with their ground state (60 atoms, 32 k-points, further k-points of its own for the field's response): 32 min on 16 vCPUs (AMD EPYC).", "pydefect, finite-size charge corrections, 40 runs: 2 to 10 s each on 4 vCPUs (AMD EPYC), summing to 2.3 min.", "Its runs, timed or not, include those on the perfect crystal, and any on an element, but not those behind its hull of competing phases."]}}